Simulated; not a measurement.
{"formula": "K2ReH9", "space_group": "P-62m", "property": "Pockels effect", "method": {"name": "r²SCAN perturbation theory for χ⁽²⁾, the Raman tensors, the Born charges and the vibrations at Γ, in a clamped cell at 0 K and at low optical frequency", "program": "The DFT code, with our own scripts for combining those by Veithen, Gonze and Ghosez's formula", "known_error": "In our tests on ten bulk crystals with gaps over 1.5 eV in r²SCAN, a main entry was typically 16% from the measured one and 0.6 to 1.3 times it, but three or four times off against films of AlN and GaN, and other entries were rougher."}, "notes": ["r is in Voigt's notation, with x along a and z along c. Symmetry gives the entries that aren't listed, and all change sign in the inverted crystal.", "Each largest value is over all polarisations of the light and directions of the field. The field's sense, which isn't given, is the one that makes r positive, and its parts' signs follow that.", "A field E changes the refractive index n by −n³rE/2.", "The values leave out spin–orbit coupling.", "The remaining notes are on the crystal's structure and ground state.", "The gap in r²SCAN is typically 20 to 30% too narrow, by our tests.", "With spin–orbit coupling a gap in r²SCAN is usually too narrow, so it needn't be nearer the real one than the gap without."], "values": {"largest_r_pm_per_V": 0.88, "largest_n3r_pm_per_V": 3.9, "largest_n3r_over_the_permittivity_along_the_field_pm_per_V": 0.58, "of_the_largest_r": {"light_polarised": "along a", "field": "along a", "electrons_part_pm_per_V": 0.04, "ions_part_pm_per_V": 0.85, "clamped_permittivity_along_the_field": 6.73, "vibrations_that_give_most": [{"frequency_cm-1": 73, "part_pm_per_V": 0.58, "kinetic_energy": "49% on Re and 48% on K"}, {"frequency_cm-1": 93, "part_pm_per_V": 0.32, "kinetic_energy": "84% on K and 15% on Re"}, {"frequency_cm-1": 133, "part_pm_per_V": -0.21, "kinetic_energy": "85% on K and 14% on Re"}]}, "r_pm_per_V": {"r11": 0.88}, "electrons_parts_pm_per_V": {"r11": 0.04}, "ions_parts_pm_per_V": {"r11": 0.85}, "refractive_indices_for_light_polarised": {"across c": 1.641, "along c": 1.637}}, "structure": {"cell": {"a": 9.508, "c": 5.516}, "sites": [["K", "3f", 0.408, 0, 0], ["K", "3g", 0.7372, 0, 0.5], ["Re", "1a", 0, 0, 0], ["Re", "2d", "1/3", "2/3", 0.5], ["H", "3f", 0.8241, 0, 0], ["H", "6i", 0.1271, 0, 0.2155], ["H", "6k", 0.1435, 0.51, 0.5], ["H", "12l", 0.2228, 0.6909, 0.2786]], "relaxed_in": "r²SCAN", "starting_structure": "a measured one from the Crystallography Open Database"}, "ground_state": {"method": "r²SCAN", "program": "dft", "energy_above_hull_meV_per_atom": 0, "magnetic_order": "none"}, "notes_on_the_results": {"notes": ["The electrons' response keeps r²SCAN's own gap, which is about 5.7 eV on its k-mesh, though a mesh can miss the band edges. The cell is clamped, as above its acoustic resonances, so the part that a piezoelectric strain adds is left out.", "An assumed error of 0.06 eV/Å² in the force constants could change the largest r by about 0.13 pm/V.", "The product n³r is largest for about the same light and field as r.", "The ratio of n³r to the clamped permittivity along the field is largest for about the same light and field as r."]}, "run_times": {"this_property": ["r²SCAN DFPT Raman tensors and χ⁽²⁾ with their ground state (36 atoms, 12 k-points, further k-points of its own for the field's response): 68 s on 16 vCPUs (AMD EPYC).", "r²SCAN DFPT Γ-point phonons, permittivity and Born charges with their ground state (36 atoms, 36 k-points, further k-points of its own for the field's response): 45 s on 16 vCPUs (AMD EPYC).", "Together these used 30 vCPU-minutes."]}}